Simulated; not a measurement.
{"formula": "WMnP2", "space_group": "P6_3/mmc", "property": "magnetic ground state among collinear orders", "method": {"name": "r²SCAN", "program": "dft", "known_error": "On metals of V to Ni other than oxides and halides in our tests, it told rightly whether a magnet has a net moment or is an antiferromagnet in 82 of 96, made strong magnets' net moments 14% too large on average, and gave moments to 13 of 22 that have no magnetic order. Its competing phases and elements may have used any of our builds. Put on one zero, their energies agreed within 0.13 meV per atom in nine of ten, but about one magnetic run in fifty ended in another state."}, "notes": ["The moments are spins alone, and a site's is that within a sphere whose radius is about 0.4 of its atom's shortest bond.", "The values with spin–orbit coupling rest on a further run, with no atom moved and the spins started along c. All the others leave it out.", "Plain r²SCAN's moments in the antiferromagnetic metals that we tested were about right where the measured ones are large, but 1 to 2 μB too high where those are about 2 μB or less. Plain r²SCAN also gives moments, small or large, to many metals that have no magnetic order."], "caution": "Some of these results are doubtful; see the notes after them.", "values": {"magnetic_order": "antiferromagnetic", "kind_of_order_is_decided_in_this_method": true, "net_moment_μB_per_formula_unit": 0.0, "site_moments_μB": {"Mn": [2.72, -2.72], "P": [0.04, -0.04]}, "with_spin_orbit": {"sizes_of_spin_moments_μB": {"Mn": 2.72}}, "without_it_on_the_same_k_points": {"sizes_of_spin_moments_μB": {"Mn": 2.72}}, "list_of_orders": [{"order": "the ground state's order (spins opposed in none of the Mn–Mn pairs at 3.26 Å and all at 6.04 Å)", "energy_meV_per_magnetic_atom": -30}, {"order": "spins opposed in none of the Mn–Mn pairs at 3.26 Å and half at 6.04 Å", "energy_meV_per_magnetic_atom": -13.0}, {"order": "parallel spins", "energy_meV_per_magnetic_atom": 0}, {"order": "spins opposed in 2/3 of the Mn–Mn pairs at 3.26 Å and all at 6.04 Å", "energy_meV_per_magnetic_atom": 52}]}, "structure": {"cell": {"a": 3.257, "c": 12.152}, "sites": [["W", "2b", 0, 0, 0.25], ["Mn", "2a", 0, 0, 0], ["P", "4f", "1/3", "2/3", 0.1198]], "relaxed_in": "r²SCAN", "starting_structure": "a calculated one, made by putting other elements into a structure from the Materials Project or the Crystallography Open Database and relaxing it with the learned potential PET-OMat"}, "ground_state": {"method": "r²SCAN", "program": "dft", "energy_above_hull_meV_per_atom": 0}, "notes_on_the_results": {"notes": ["By their coarse meshes of k-points, the list's energies can be several meV off.", "Spins are parallel out to 5.64 Å, and opposed in all of the Mn–Mn pairs at 6.08 Å and in none at 6.51 Å. The spins form alternating (001) layers, 6.1 Å apart.", "This is the lowest state found from 14 collinear starts. The list's distances and energies, per Mn, are from rougher runs with fewer k-points, on the structure relaxed from parallel spins. With the two compared states relaxed and with the full k-points, this state lies 31 meV per Mn below parallel spins. The list leaves out further states, from +62 up."]}}